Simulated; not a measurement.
{"formula": "YRh3B2", "space_group": "P6/mmm", "property": "surface energy and work function", "of": {"face": "(0 0 0 1)", "terminations": ["3 Rh, with YB2 at 1.56 Å beneath it as cut", "YB2, with 3 Rh at 1.56 Å beneath it as cut"]}, "method": {"name": "r²SCAN on a slab", "program": "dft", "known_error": "In our r²SCAN tests, work functions were 0.2 eV too low on average and up to 0.7 (37 faces of 16 crystals), and five elements' mean surface energies within 21% of measurement; compounds' are untested."}, "notes": ["The surface stress is rough: in our test on one face of a metal, it went from 0.8 to 1.9 N/m with the mesh and the thickness.", "The cut breaks 23.8 Rh–B (2.20 Å), 23.8 Y–Rh (3.11 Å), 11.9 Rh–Rh (3.11 Å) and 4.0 Y–Y (3.11 Å) bonds per nm², for the two new faces together.", "The slab's two sides differ, so its energy and stress are their means, and any pair of numbers is in the order of the terminations.", "The slab is bare and stoichiometric. A learned potential (PET-OMat) chose its cut and starting positions, from which r²SCAN relaxed it, with its middle held. A reconstruction may have been missed, and no other thickness was tried."], "values": {"mean_surface_energy_J_per_m2": 2.18, "work_function_eV": [4.86, 2.6], "mean_tensile_surface_stress_averaged_over_directions_N_per_m": 1.9, "outer_atoms_move_out_from_slab_middle_A": [{"Rh": -0.26}, {"Y": 0.26, "B": -0.07}]}, "structure": {"cell": {"a": 5.394, "c": 3.114}, "sites": [["Y", "1a", 0, 0, 0], ["Rh", "3g", 0.5, 0, 0.5], ["B", "2c", "1/3", "2/3", 0]], "relaxed_in": "r²SCAN", "starting_structure": "a calculated one from the Materials Project", "slab": {"atoms": 60, "thickness_A": 15.6, "surface_cell": {"a": 5.39, "b": 9.34, "gamma": 90.0}}}, "ground_state": {"method": "r²SCAN", "program": "dft", "energy_above_hull_meV_per_atom": 2, "magnetic_order": "none"}, "notes_on_the_results": {"notes": ["Relaxing forms new B–B bonds of 1.77 Å, and doubles the face's cell.", "Another cut of this face gives 2.2 J/m², as the mean of its two sides.", "Another cut of this face gives 2.26 J/m²."]}, "run_times": {"this_property": ["The learned potential PET-OMat, first guess at the structure, which DFT may not use (6 atoms): 9 s on 4 vCPUs (AMD EPYC).", "The learned potential PET-OMat, screening and relaxations of candidate slabs, 3 runs (at most 112 atoms): from 41 s (1 face) to 4.0 min (11 faces) on 16 vCPUs (AMD EPYC), summing to 6.1 min.", "r²SCAN relaxation in a fixed cell, 6 runs (cell with vacuum): from 13 s (18 atoms, 84 k-points, 4 steps) to 92 s (36 atoms, 36 k-points, 6 steps) on 16 vCPUs, summing to 5.6 min.", "r²SCAN single point, 8 runs: from 12 s (12 atoms, 1,386 k-points) to 86 s (60 atoms, 66 k-points, cell with vacuum) on 16 vCPUs (AMD EPYC), summing to 6.3 min.", "r²SCAN single point, 2 runs (6 atoms): 41 s (2,592 k-points) and 43 s (2,772 k-points) on 4 vCPUs (Intel Xeon).", "Together these used 4.9 vCPU-hours.", "These runs were for 6 cuts of its faces together."]}}